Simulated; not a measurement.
{"material": "amorphous SiO₂/largely crystalline HfO₂ with an oxide layer of Ba", "family": "dipole layers between amorphous silica and largely crystalline hafnia", "design": {"dopant": "Ba", "codopant": null, "share": 50}, "added_cations_1e14_per_cm2": {"Ba": 7.26}, "method": "Learned potentials made this structure. NEP89 quenched the two films, and PET-MAD relaxed them, and then, with every mass set to 25 u, melted the middle of the stack at 5000 K, held it at 3200 K for 4.5 ps, cooled it to 1400 K in 9 ps and then to 100 K, and relaxed it. r²SCAN at 500 eV (PAW, Γ point, dipole correction) then relaxed it for up to 12 steps, towards 0.12 eV/Å. Atoms tagged 0 stayed where the potentials put them, and those tagged 2 moved as one body. The undoped stacks' and crystalline oxides' values were calculated beforehand in the DFT code, with the same PAW files. A threshold shift is the vacuum step of a blank, which is the same stack with a layer of HfO₂, less this stack's.", "check_against_measurements": "This method missed its check: for six elements, differences between mean shifts were 0.32 V off, where 0.25 was allowed and predicting no change gives 0.44. That supports a large change's direction, and not its size. The other quantities are unchecked. No measured shift was compared for Ba.", "limits": "There is no silicon channel, gate metal or fixed charge, and the layer was put at the interface by hand. The potentials have no explicit long-range electrostatics. PET-MAD's energies favour large dipoles more than r²SCAN's do, so it probably exaggerates differences between layers. The slab's free faces can set its gap. The melt's height is fixed by an assumed volume for each oxide, which the added thickness mostly repeats.", "note": "This is one small glass. Its step scatters from glass to glass by 0.6 to 1.2 V, depending on the layer, so only the mean of many is a prediction. A state's shares are as the DFT code divides it among the atoms, and another division would give other shares.", "zero_of_the_shifts": "The blank only adds HfO₂ to HfO₂, which should shift nothing, yet its vacuum step lies 0.26 ± 0.05 V from that of the stack with no layer, for an unknown cause. So the zero of these shifts is unsure by about that much, and those from the blank were mostly more negative than the measured ones.", "threshold_shift_of_all_cells_V": {"mean": -1.329, "standard_error": 0.079, "cells": 126, "mean_from_the_stack_with_no_layer": -1.066}, "r2SCAN": {"vacuum_step_hafnia_less_silica_eV": 0.133, "slab_gap_eV": 4.008, "highest_filled_state_shares": {"O": 0.96, "Si": 0.0, "Hf": 0.04, "Ba": 0.0}, "lowest_empty_state_shares": {"O": 0.5, "Si": 0.05, "Hf": 0.07, "Ba": 0.39}, "threshold_shift_V": -2.028, "largest_force_left_eV_per_angstrom": 0.219, "dopants": {"Ba": {"effective_coordination_number": 5.29, "oxygen_bond_angstrom": 2.65, "share_of_its_oxygens_on_Si": 0.57, "share_of_its_oxygens_on_Hf": 0.57}}, "Si_O_Si_bridges": 42, "oxygens_on_one_Si": 12, "O_O_bonds": 0}, "structure_from_the_learned_potentials": {"cell_angstrom": [10.5, 10.5, 30.0], "elements": "O O O O Si Si O Si Si Si Si O O Si O O O O Si O O O Si O O O Si Si O Si Si Si Si O O O O Si O O O Si O Si O O O O Si O O O O O O Si Si O Si O O O O O Si O O O O Si O O Hf O O O O O O O O O O O O O O Hf O Hf O Hf O O Hf O O O O O Hf Hf O Hf O O O O O Hf O Hf Hf Hf O Hf O Hf O Hf O O O O O O Hf Hf Hf O Hf O O O Hf Hf Hf O O O O Hf Hf O O Ba O Ba Ba O Ba O Ba Ba O O Ba O Ba O", "tags": "1110011010111111010010010010010001010111011110111000001101001110101001011121111211222112221122121211212122222221122212121212111222121121211211121111111111111111", "positions_angstrom": [[1.46, 4.921, 11.414], [0.847, 8.222, 12.15], [9.315, 8.118, 16.26], [1.158, 9.436, 7.463], [10.282, 9.322, 8.269], [7.974, 6.554, 11.819], [4.701, 1.104, 13.469], [3.871, 9.848, 6.777], [8.01, 7.835, 17.159], [7.702, 5.45, 6.728], [3.524, 0.329, 9.643], [4.821, 7.042, 11.406], [0.785, 6.906, 9.908], [1.262, 9.448, 13.149], [5.363, 9.128, 13.032], [9.295, 2.987, 12.897], [6.388, 6.367, 6.529], [10.251, 1.898, 10.684], [8.786, 3.986, 9.122], [4.925, 8.612, 6.607], [10.234, 4.571, 9.445], [4.45, 1.598, 9.098], [5.206, 7.167, 7.29], [7.864, 1.079, 11.835], [5.641, 7.363, 8.855], [8.546, 9.056, 5.689], [5.386, 7.49, 12.902], [4.771, 2.083, 7.585], [7.656, 3.997, 5.994], [1.069, 5.323, 9.92], [1.164, 9.407, 5.851], [3.706, 4.853, 8.185], [9.131, 0.048, 6.092], [4.803, 4.994, 9.445], [3.899, 6.18, 7.25], [8.142, 3.348, 10.474], [9.299, 10.493, 7.722], [8.881, 2.241, 11.498], [6.882, 3.943, 13.592], [7.039, 7.348, 12.88], [9.624, 7.906, 7.808], [1.128, 1.354, 11.306], [4.734, 6.806, 14.169], [8.455, 4.249, 13.636], [4.267, 10.424, 11.033], [0.422, 7.996, 5.443], [2.029, 0.768, 10.08], [6.978, 5.895, 10.709], [5.525, 6.333, 10.112], [3.931, 3.467, 7.353], [6.352, 2.299, 7.453], [4.395, 0.877, 6.542], [0.125, 0.099, 5.385], [2.744, 9.601, 5.592], [9.212, 4.518, 15.01], [2.354, 4.037, 12.447], [9.46, 7.758, 6.173], [1.98, 2.458, 12.097], [7.792, 2.586, 6.799], [8.871, 6.288, 5.953], [8.977, 7.623, 11.132], [8.483, 7.874, 18.781], [0.633, 9.136, 14.563], [8.246, 1.367, 5.81], [4.269, 10.29, 12.697], [8.867, 2.793, 8.011], [1.962, 4.376, 13.964], [2.251, 5.004, 8.884], [7.91, 5.144, 8.334], [0.012, 8.004, 10.785], [3.472, 9.816, 8.365], [10.457, 9.345, 9.871], [2.004, 2.618, 18.861], [3.214, 7.823, 18.952], [1.466, 9.467, 24.612], [0.188, 0.044, 18.445], [0.744, 4.265, 18.728], [0.657, 7.654, 18.838], [8.626, 4.437, 18.932], [6.709, 5.969, 24.615], [3.083, 9.454, 20.932], [3.93, 4.202, 12.286], [1.781, 7.717, 22.795], [9.524, 9.472, 24.562], [9.52, 5.976, 24.569], [8.558, 2.459, 20.967], [0.423, 2.229, 20.145], [5.561, 0.72, 24.183], [4.311, 4.227, 22.602], [8.153, 5.973, 23.093], [5.488, 0.316, 18.626], [4.397, 7.87, 20.562], [4.311, 0.72, 22.597], [7.036, 4.222, 22.799], [0.044, 9.741, 16.597], [7.035, 0.721, 22.799], [3.402, 5.992, 20.865], [4.267, 5.979, 24.56], [5.831, 4.798, 19.297], [3.277, 4.178, 18.916], [5.565, 4.221, 24.186], [4.434, 0.735, 20.418], [7.035, 7.721, 22.801], [4.449, 4.044, 20.526], [1.784, 0.72, 22.795], [9.563, 0.721, 22.609], [9.523, 2.471, 24.564], [6.71, 9.471, 24.615], [1.781, 4.223, 22.789], [2.899, 9.469, 23.079], [4.268, 9.472, 24.552], [9.63, 0.636, 20.393], [1.792, 9.401, 19.168], [0.318, 0.719, 24.19], [9.562, 4.223, 22.61], [5.56, 7.72, 24.187], [8.28, 6.179, 20.952], [0.319, 4.22, 24.19], [8.348, 9.366, 20.948], [0.316, 7.718, 24.193], [0.399, 5.906, 20.652], [1.465, 5.966, 24.613], [0.411, 9.449, 20.72], [1.466, 2.473, 24.606], [8.226, 0.501, 18.991], [3.072, 2.484, 20.918], [7.36, 5.959, 19.178], [2.901, 5.971, 23.082], [8.151, 9.471, 23.091], [4.268, 2.472, 24.551], [9.903, 4.051, 20.394], [6.709, 2.471, 24.61], [5.615, 9.575, 20.844], [2.902, 0.696, 19.021], [8.153, 2.471, 23.089], [9.854, 7.687, 20.489], [2.9, 2.472, 23.077], [5.575, 2.379, 20.428], [6.918, 9.024, 17.065], [9.563, 7.718, 22.609], [2.255, 2.299, 16.918], [1.911, 5.949, 18.953], [6.937, 9.507, 19.298], [4.31, 7.719, 22.599], [9.525, 0.608, 15.684], [4.589, 7.298, 16.886], [2.338, 6.036, 17.023], [0.635, 6.37, 15.17], [3.856, 0.489, 16.512], [7.293, 6.388, 17.088], [7.08, 2.527, 18.385], [0.651, 0.298, 12.462], [0.423, 2.649, 15.214], [4.575, 4.322, 14.696], [2.018, 9.415, 16.967], [2.863, 9.641, 13.198], [5.672, 2.668, 11.438], [8.867, 5.491, 12.598], [7.972, 10.113, 13.926], [5.935, 7.544, 19.318]]}, "structure_after_r2SCAN": {"cell_angstrom": [10.5, 10.5, 30.0], "elements": "O O O O Si Si O Si Si Si Si O O Si O O O O Si O O O Si O O O Si Si O Si Si Si Si O O O O Si O O O Si O Si O O O O Si O O O O O O Si Si O Si O O O O O Si O O O O Si O O Hf O O O O O O O O O O O O O O Hf O Hf O Hf O O Hf O O O O O Hf Hf O Hf O O O O O Hf O Hf Hf Hf O Hf O Hf O Hf O O O O O O Hf Hf Hf O Hf O O O Hf Hf Hf O O O O Hf Hf O O Ba O Ba Ba O Ba O Ba Ba O O Ba O Ba O", "tags": "1110011010111111010010010010010001010111011110111000001101001110101001011121111211222112221122121211212122222221122212121212111222121121211211121111111111111111", "positions_angstrom": [[1.374, 4.935, 11.42], [1.162, 8.211, 11.963], [9.206, 8.257, 15.667], [1.158, 9.436, 7.463], [10.282, 9.322, 8.269], [8.006, 6.487, 11.873], [4.882, 1.055, 13.372], [3.871, 9.848, 6.777], [7.91, 8.13, 16.582], [7.702, 5.45, 6.728], [3.484, 0.356, 9.608], [4.832, 6.953, 11.354], [0.738, 6.875, 9.812], [1.433, 9.406, 13.045], [5.451, 9.087, 12.828], [9.014, 2.804, 12.947], [6.388, 6.367, 6.529], [10.187, 1.884, 10.726], [8.786, 3.986, 9.122], [4.925, 8.612, 6.607], [10.255, 4.523, 9.388], [4.45, 1.598, 9.098], [5.206, 7.167, 7.29], [7.708, 1.009, 11.567], [5.641, 7.363, 8.855], [8.546, 9.056, 5.689], [5.385, 7.45, 12.824], [4.771, 2.083, 7.585], [7.656, 3.997, 5.994], [1.051, 5.302, 9.904], [1.164, 9.407, 5.851], [3.706, 4.853, 8.185], [9.131, 0.048, 6.092], [4.84, 4.976, 9.417], [3.899, 6.18, 7.25], [8.113, 3.394, 10.467], [9.299, 10.493, 7.722], [8.751, 2.184, 11.447], [6.622, 3.887, 13.612], [7.023, 7.25, 12.896], [9.624, 7.906, 7.808], [1.108, 1.334, 11.22], [4.607, 6.888, 14.056], [8.196, 4.083, 13.676], [4.183, 10.411, 10.984], [0.422, 7.996, 5.443], [1.955, 0.762, 9.939], [7.069, 5.956, 10.65], [5.584, 6.308, 10.08], [3.931, 3.467, 7.353], [6.352, 2.299, 7.453], [4.395, 0.877, 6.542], [0.125, 0.099, 5.385], [2.744, 9.601, 5.592], [8.87, 4.366, 15.085], [2.193, 3.976, 12.474], [9.46, 7.758, 6.173], [2.064, 2.448, 11.862], [7.792, 2.586, 6.799], [8.871, 6.288, 5.953], [9.149, 7.547, 11.393], [8.448, 8.259, 18.188], [0.786, 8.934, 14.395], [8.246, 1.367, 5.81], [4.374, 10.27, 12.609], [8.867, 2.793, 8.011], [1.526, 4.143, 13.917], [2.251, 5.004, 8.884], [7.91, 5.144, 8.334], [0.094, 7.973, 10.779], [3.472, 9.816, 8.365], [10.396, 9.308, 9.874], [2.14, 3.04, 18.488], [3.122, 8.104, 18.531], [1.587, 9.874, 24.082], [0.345, 0.517, 17.944], [0.747, 4.567, 18.125], [0.557, 8.23, 18.087], [8.658, 4.82, 18.368], [6.83, 6.376, 24.085], [3.204, 9.862, 20.414], [3.743, 4.3, 12.549], [1.902, 8.123, 22.266], [9.645, 9.879, 24.033], [9.641, 6.383, 24.04], [8.636, 2.87, 20.41], [0.509, 2.65, 19.69], [5.682, 1.126, 23.654], [4.432, 4.633, 22.072], [8.274, 6.379, 22.563], [5.556, 0.682, 18.077], [4.452, 8.241, 20.048], [4.432, 1.126, 22.068], [7.157, 4.628, 22.27], [0.203, 9.661, 16.304], [7.156, 1.127, 22.269], [3.589, 6.387, 20.448], [4.388, 6.386, 24.031], [5.868, 5.154, 18.716], [3.264, 4.735, 18.458], [5.686, 4.627, 23.657], [4.573, 1.131, 19.907], [7.156, 8.128, 22.272], [4.528, 4.497, 20.018], [1.905, 1.126, 22.265], [9.684, 1.127, 22.079], [9.644, 2.877, 24.034], [6.831, 9.878, 24.085], [1.902, 4.63, 22.26], [3.02, 9.875, 22.549], [4.389, 9.878, 24.022], [9.713, 1.046, 19.837], [1.913, 9.863, 18.721], [0.439, 1.125, 23.66], [9.683, 4.63, 22.08], [5.681, 8.127, 23.658], [8.366, 6.566, 20.392], [0.44, 4.626, 23.661], [8.44, 9.758, 20.376], [0.437, 8.124, 23.664], [0.466, 6.373, 19.945], [1.586, 6.372, 24.084], [0.494, 9.824, 20.206], [1.586, 2.879, 24.077], [8.294, 0.91, 18.435], [3.176, 2.936, 20.382], [7.372, 6.326, 18.633], [3.022, 6.377, 22.552], [8.272, 9.878, 22.562], [4.389, 2.878, 24.022], [9.923, 4.454, 19.845], [6.83, 2.877, 24.081], [5.73, 9.973, 20.309], [2.997, 1.118, 18.567], [8.274, 2.877, 22.56], [9.873, 8.13, 19.909], [3.021, 2.879, 22.547], [5.644, 2.796, 19.852], [6.893, 9.378, 16.447], [9.684, 8.124, 22.079], [2.592, 2.85, 16.535], [1.858, 6.341, 18.295], [7.006, 9.896, 18.748], [4.431, 8.126, 22.07], [9.696, 0.506, 15.343], [4.432, 7.991, 16.338], [2.234, 6.399, 16.371], [0.216, 6.292, 14.642], [3.978, 0.941, 16.009], [7.166, 6.712, 16.581], [7.094, 2.934, 17.766], [0.769, 0.231, 12.369], [0.153, 2.713, 15.663], [3.928, 4.621, 15.089], [2.23, 9.804, 16.565], [3.004, 9.703, 13.274], [5.508, 2.834, 11.557], [8.756, 5.318, 12.659], [7.992, 10.144, 13.755], [5.95, 7.934, 18.787]]}, "run_times": ["melt and quench of 2 cells with the learned potential PET-MAD, 64 runs (160 atoms): 2,282 to 7,462 s each on 4 vCPUs (AMD EPYC, Intel Xeon).", "r²SCAN relaxation, 126 runs (160 atoms): 100 to 864 s each on 16 vCPUs (AMD EPYC, Intel Xeon).", "HSE06 single point, 4 runs (160 atoms): 441 to 710 s each on 16 vCPUs (AMD EPYC, Intel Xeon)."]}